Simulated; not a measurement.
{"property": "adsorption energy", "adsorbate": "O3", "adsorbate_name": "ozone", "adsorbate_formula": "O3", "surface": "a free monolayer of MoS₂", "series": ["Adsorption of oxidants on a free monolayer of MoS₂, changing the oxidant", "Adsorption of O3 on layered materials, changing the material"], "definition": "The energy of the slab with one adsorbate, less those of the relaxed clean slab and the free adsorbate, so that a negative one means binding. It has no zero-point, thermal or spin–orbit term.", "method": "Plane-wave PAW DFT, with a dipole correction and Gaussian smearing of 0.01 eV, extrapolated to none. r²SCAN+rVV10 relaxed the slabs at a cutoff of 570 eV with a shifted 2×2 mesh. rev-vdW-DF2, RPBE-D3, HSE06-D3 and ωB97M-V are self-consistent single points on those structures, at 510 eV (570 for ωB97M-V). D3 is the dftd3 library's, with zero damping for RPBE and Becke–Johnson damping for HSE06. The free adsorbate is in a box, at Γ. The DFT code's cutoffs are the middle of a smooth edge, and its single points have its search for lower electronic states. The slab's runs have no spin, and that with the adsorbate was tested for a magnetic state.", "slab": "The sheet has the bulk crystal's lattice, and one atom is held so that it can't drift. Its cell has 32 S and 16 Mo, and one adsorbate on one side, which is 0.72 per nm².", "search": "The learned potential PET-MAD with D3 proposed poses from 80 starts and 24 further moves, and a second search proposed other sites for a product. DFT took a few steps in 13 trials, and went on to relax 6. The search was for the whole molecule, and didn't look for its reactions, whose products may lie much lower. Starts were put in contact, so a barrier may lie between the gas and a structure here.", "known_errors": "Against 9 measured energies of hydrocarbons, N₂ and CO on graphite or graphene, r²SCAN+rVV10 passed our check. It missed them by 0.01 eV on average (3% of their mean), and changes between like cases by 0.02 eV (7%). The other methods' errors in the energies were 6% in rev-vdW-DF2 and 6% in RPBE-D3. No other layered crystal was checked, so this case counts as unchecked. In 76 adsorptions of molecules on silicon and, less often, its oxide and nitride, mostly weak ones, the mean differences from our values corrected to CCSD(T) were 8% (0.05 eV) for r²SCAN+rVV10, 10% for rev-vdW-DF2, 12% for ωB97M-V, 15% for RPBE-D3 and 17% for HSE06-D3. In 70 random cases, two searches that were at least as thorough as this one differed by over 0.05 eV in five (by up to 1.2 eV, or about 50%), and in a sixth only one of them found a minimum with the molecule whole. So a lower structure is missed in a few per cent or more. In 25 cases, 1.3 to 2 times the area moved the energy by 0.02 eV on average (1%), and 0.19 at most. In 27 cases on nine crystalline faces, a slab half as thick again moved it by 0.01 eV on average (1%) and 0.08 at most, but on rutile TiO₂(110) the thickness moved it by up to 0.3 eV (12%).", "adsorption_energy_eV": {"r²SCAN+rVV10": -0.27, "rev-vdW-DF2": -0.25, "RPBE-D3": -0.19, "HSE06-D3": -0.18, "ωB97M-V": -0.18}, "agreement": "The 5 functionals agree on the sign. They span 0.09 eV, or 33% of r²SCAN+rVV10's value.", "lower_product_from_another_start": {"about": "So in r²SCAN+rVV10 the whole adsorbate is at best metastable. The barrier to this wasn't calculated and may be high, and other products may lie lower.", "binding": "It is split into O (bonded to the surface's S) and O2 (with no bond to the surface). Within the adsorbate 1 O–O bond opened.", "energy_from_the_same_zero_eV": {"r²SCAN+rVV10": -2.5, "rev-vdW-DF2": -1.97, "RPBE-D3": -2.07, "HSE06-D3": -2.61, "ωB97M-V": -2.48}}, "in_r²SCAN+rVV10": {"geometry": {"about": "A bond here is a distance within 0.4 Å of the sum of two covalent radii, or 0.3 Å with H.", "binding": "No atom of it is within bonding distance of the surface, and it has no ordinary hydrogen bond.", "pair_that_comes_nearest_to_a_bond_ang": {"adsorbate O to surface S": 2.98}, "height_of_its_lowest_O_over_the_outermost_S_ang": 2.72, "its_most_changed_bonds_free_and_adsorbed_ang": {"O–O": [[1.257, 1.267], [1.257, 1.267]]}, "largest_move_in_the_slab_but_for_H_ang": {"S": 0.02}, "shortest_distance_to_its_periodic_images_ang": 10.53}, "parts_of_the_energy_eV": {"straining_the_slab": 0.0, "straining_the_adsorbate": 0.01, "joining_the_two_in_those_shapes": -0.28}, "rVV10's_term_within_the_whole_eV": -0.14, "bader_charges_e": {"net_on_the_adsorbate's_atoms": -0.11}, "dipole_of_the_free_adsorbate_debye": 0.65, "shift_of_the_vacuum_level_on_adsorption_eV": 0.11, "vibrations": {"about": "Harmonic and unscaled. The slab is fixed. Modes against the surface are rough, and those under 100 cm⁻¹ aren't listed.", "free_per_cm": [1244, 1152, 749], "adsorbed_per_cm": [1173, 1107, 737, 234], "change_of_zero_point_energy_on_adsorption_eV": 0.02}, "structure": {"about": "In Å, from the slab's nearest atom, with z along the outward normal.", "cell_ang": [[12.693, 0.0, 0.0], [-6.346, 10.992, 0.0], [0.0, 0.0, 20.0]], "adsorbate": ["O 0.99 -0.69 2.74", "O 0.99 0.56 2.95", "O -0.09 1.18 2.74"], "nearest_atoms_of_the_slab": ["S 0.00 0.00 0.00", "S 1.59 -2.74 0.02", "S -1.58 2.75 0.02", "S 3.18 0.00 0.02", "S 1.59 2.75 0.02", "S -1.58 -2.75 0.02", "S -3.17 0.00 0.02", "Mo 0.00 -1.83 -1.54", "Mo -1.59 0.92 -1.54", "Mo 1.59 0.92 -1.54"]}}, "orbital_levels_from_the_vacuum_eV": {"about": "A thin slab's edges differ from a thick crystal's, and may be those of either face. An empty level within 1.2 eV of the vacuum is left out.", "r²SCAN+rVV10": {"clean_slab_over_the_whole_zone": {"highest_filled": -6.16, "lowest_empty": -4.4}, "free_adsorbate": {"highest_filled": -8.2, "lowest_empty": -6.0}, "clean_slab_on_the_mesh": {"highest_filled": -6.19, "lowest_empty": -4.34}, "with_the_adsorbate_on_the_mesh": {"highest_filled": -6.3, "lowest_empty": -5.7, "shares_of_those_on_the_adsorbate": [0.03, 0.92]}}, "HSE06": {"clean_slab_over_the_whole_zone": {"highest_filled": -6.38, "lowest_empty": -4.23}, "free_adsorbate": {"highest_filled": -9.38, "lowest_empty": -5.45}, "clean_slab_on_the_mesh": {"highest_filled": -6.44, "lowest_empty": -4.16}, "with_the_adsorbate_on_the_mesh": {"highest_filled": -6.47, "lowest_empty": -5.33, "shares_of_those_on_the_adsorbate": [0.0, 0.94]}}}, "runs_below": "They are those on the slab with its adsorbate, and any that ran out of memory. The references' had like inputs, and are left out with their warnings. The first steps were stopped after six on purpose, which the DFT code can call a failure.", "run_times": ["search for poses with the learned potential PET-MAD-S 1.6.0 and D3 (51 atoms): 310 s on 16 vCPUs (AMD EPYC).", "r²SCAN+rVV10 first steps from several poses in the DFT code, 4 runs (51 atoms): 179 to 512 s each on 8 vCPUs (AMD EPYC, Intel Xeon).", "r²SCAN+rVV10 relaxation, 6 runs (51 atoms): 48 to 276 s each on 8 vCPUs (AMD EPYC).", "relaxations with a learned potential, and not DFT (51 atoms): 12 s on one shared H100.", "r²SCAN+rVV10 forces at displaced structures, for vibrations, in the DFT code (51 atoms): 673 s on 8 vCPUs (AMD EPYC).", "r²SCAN+rVV10 single point, 4 runs (51 atoms): 382 to 573 s each on 8 vCPUs (AMD EPYC).", "rev-vdW-DF2 and RPBE single points, 2 runs (51 atoms): 45 to 478 s each on 8 vCPUs (AMD EPYC).", "HSE06 single point (51 atoms): 17 s on one H100.", "ωB97M-V single point, 2 runs (51 atoms): 39 to 103 s each on one H200.", "HSE06 single point (51 atoms): 32 s on one H200."]}